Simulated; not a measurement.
{"material": "amorphous Si₇₉Al₂₁ oxynitride with 62% N", "family": "silicate glasses and oxynitrides", "design": {"base": "Si", "second": "Al", "second_percent": 21, "third": null, "third_percent": 0, "fourth": null, "fourth_percent": 0, "nitrogen": 62}, "nominal_atomic_percent": {"Al": 8.58, "N": 36.66, "O": 22.47, "Si": 32.29}, "method": "One cell of this glass, which learned potentials quenched from the melt and DFT then relaxed. One cell's values scatter about the glass's. Springs kept the hot anions from pairing. So fast a quench leaves more disorder than a real glass has, and the composition may really crystallise or unmix. VASP then calculated the cells in r²SCAN+rVV10 at one k-point, without spin. A cell counts as relaxed if no force is over 0.15 eV/Å. A learned potential proposes how the ions follow a strain or a field, and directions in which it slides are pinned. That can leave one cell's modulus a fifth too high. The moduli are Voigt's averages, an upper bound. Neighbours are counted within 1.32 times the cation's usual distance to its three nearest anions, and their means are over the cations. The mean bond length averages each kind of bond's median. The formation energy is from the elements' crystals and molecules, whose runs had their own cutoff and k-meshes, with no correction. The electrons' responses are plain r²SCAN's. The spectrum is of independent electrons on a finer mesh, with the empty bands raised by HSE06's shift. Tauc's line is fitted where α is 30,000 to 200,000 per cm, and no gap is given where it ends well below the cells' lowest transitions. The index is at 633 nm, from ε∞ in a finite field, with that spectrum's dispersion.", "check_against_measurements": {"summary": "Against measurements on dense films and bulk glasses of oxides and oxynitrides, this method's mean error, and its root-mean-square error in a change, were: density 1% low and 5% (45 cases); Young's modulus 18% low and 21% (29 cases); index 1% high and 3% (34 cases); dielectric constant κ 3% low and 37% (76 cases); Tauc gap 13% low and 23% (31 cases, and 1 with no value). Over amorphous materials of all sorts, they were 1% high and 2% for 50 bond lengths, and 1% high and 13% for 53 coordination numbers. No formation energy or thermal conductivity was compared.", "properties": {"density": {"bar": "met", "least_change_taken_as_resolved": "12%"}, "Young's modulus": {"bar": "missed, with an error in a change of 21% (23% among films), against a bar of 11% and 64% for predicting no change", "least_change_taken_as_resolved": "26%"}, "refractive index": {"bar": "missed, with an error in a change of 4.1% among films, against a bar of 3.5% and 19% for predicting no change", "least_change_taken_as_resolved": "7%"}, "dielectric constant κ": {"bar": "missed, with an error in a change of 37% (45% among films), against a bar of 15% and 90% for predicting no change", "least_change_taken_as_resolved": "45%"}, "Tauc gap": {"bar": "missed, with an error in a change of 23%, against a bar of 9% and 39% for predicting no change", "least_change_taken_as_resolved": "26%"}, "mean bond length": {"bar": "missed, with an error in a change of 2.7% among films, against a bar of 2% and 22% for predicting no change", "least_change_taken_as_resolved": "4%"}, "mean coordination number": {"bar": "missed, with an error in a change of 13% (15% among films), against a bar of 10% and 69% for predicting no change", "least_change_taken_as_resolved": "17%"}}}, "atoms_in_the_cell": {"Al": 8, "N": 36, "O": 22, "Si": 32}, "density_g_per_cm3": 2.792, "youngs_modulus_gpa": 166.122, "mean_coordination": 4.05, "mean_bond_length_angstrom": 1.736, "formation_energy_ev_per_atom": -1.753, "static_dielectric_constant": 7.331, "refractive_index": 1.831, "tauc_gap_ev": 4.545, "bulk_modulus_gpa": 101.806, "shear_modulus_gpa": 67.637, "electronic_dielectric_constant": 3.276, "hse06_gap_between_levels_at_gamma_ev": 4.046, "failures": [], "structure_from_the_learned_potential": {"cubic_cell_side_angstrom": 10.582, "positions_angstrom": {"Al": [[6.408, 0.219, 2.643], [3.97, 1.25, 0.863], [4.66, 5.438, 3.387], [5.67, 3.618, 1.415], [2.563, 4.406, 9.058], [8.177, 4.613, 3.431], [0.73, 6.916, 7.023], [7.071, 6.269, 1.466]], "N": [[5.277, 9.691, 3.598], [7.161, 3.954, 9.404], [3.694, 1.325, 8.332], [9.6, 6.039, 6.508], [6.701, 5.237, 7.031], [4.384, 4.157, 8.527], [4.852, 2.653, 0.139], [10.404, 8.465, 7.63], [5.381, 5.515, 1.407], [1.122, 5.393, 5.152], [1.474, 2.841, 9.039], [8.111, 10.19, 2.969], [2.855, 1.586, 2.261], [3.066, 6.364, 0.149], [9.048, 3.787, 4.837], [7.048, 7.728, 2.49], [1.795, 2.679, 4.559], [7.652, 7.695, 7.746], [2.483, 0.617, 10.526], [6.036, 1.624, 8.198], [4.996, 8.234, 0.942], [10.08, 10.118, 10.145], [7.545, 9.496, 0.31], [1.055, 7.821, 3.586], [5.546, 9.446, 8.929], [6.474, 3.055, 5.345], [2.508, 10.333, 4.325], [2.669, 5.358, 3.097], [9.668, 8.179, 1.656], [0.986, 10.047, 1.968], [1.152, 8.369, 10.098], [5.646, 6.554, 9.372], [9.476, 5.93, 3.523], [2.4, 7.498, 5.994], [4.306, 9.859, 6.489], [4.34, 1.43, 4.645]], "O": [[1.641, 6.013, 8.511], [5.427, 0.183, 1.015], [8.417, 2.654, 7.311], [1.275, 0.095, 8.168], [0.397, 2.034, 1.02], [8.209, 1.52, 9.839], [6.435, 1.926, 2.828], [4.425, 7.189, 3.514], [4.458, 4.989, 5.203], [9.785, 3.957, 10.376], [1.861, 4.222, 0.435], [8.337, 10.188, 8.19], [8.397, 1.155, 5.134], [3.083, 8.161, 8.433], [7.643, 4.191, 1.67], [8.206, 6.082, 0.159], [4.887, 3.648, 3.068], [10.444, 10.164, 4.417], [0.659, 6.175, 1.482], [5.071, 7.468, 6.968], [8.448, 9.226, 5.687], [6.675, 5.359, 4.122]], "Si": [[10.409, 7.008, 2.626], [5.39, 8.229, 2.748], [8.138, 2.631, 5.697], [0.624, 3.171, 10.49], [2.021, 4.219, 4.297], [4.934, 0.221, 7.873], [4.193, 10.297, 4.797], [1.155, 9.588, 3.624], [2.147, 1.215, 8.99], [8.794, 8.939, 7.246], [5.824, 9.465, 0.073], [5.981, 7.873, 8.264], [0.213, 9.124, 0.764], [1.594, 0.928, 1.342], [3.646, 8.261, 6.871], [8.49, 10.481, 9.81], [2.241, 7.276, 9.508], [4.75, 2.509, 9.022], [7.497, 2.356, 8.622], [5.884, 4.99, 8.622], [8.056, 6.243, 7.063], [2.036, 6.792, 4.495], [4.757, 6.66, 0.3], [2.751, 1.467, 3.928], [0.477, 9.447, 8.873], [6.008, 4.695, 5.532], [8.842, 10.316, 4.502], [8.293, 4.493, 0.018], [8.145, 8.886, 1.891], [2.119, 5.545, 1.401], [9.967, 5.207, 5.034], [5.505, 2.457, 4.073]]}}, "structure_relaxed_by_dft": {"cubic_cell_side_angstrom": 10.544, "positions_angstrom": {"Al": [[6.392, 0.246, 2.618], [3.937, 1.254, 0.852], [4.657, 5.422, 3.367], [5.653, 3.592, 1.431], [2.533, 4.374, 8.955], [8.144, 4.591, 3.434], [0.739, 6.874, 6.98], [7.06, 6.239, 1.472]], "N": [[5.281, 9.67, 3.59], [7.131, 3.947, 9.365], [3.681, 1.32, 8.29], [9.582, 6.001, 6.497], [6.67, 5.219, 7.01], [4.352, 4.146, 8.482], [4.832, 2.649, 0.137], [10.369, 8.421, 7.594], [5.363, 5.493, 1.421], [1.145, 5.373, 5.134], [1.443, 2.829, 8.961], [8.095, 10.177, 2.945], [2.827, 1.582, 2.262], [3.049, 6.35, 0.168], [9.029, 3.761, 4.821], [7.028, 7.7, 2.501], [1.778, 2.663, 4.594], [7.632, 7.661, 7.73], [2.45, 0.644, 10.474], [6.023, 1.624, 8.165], [4.973, 8.21, 0.959], [10.05, 10.081, 10.1], [7.514, 9.464, 0.311], [1.065, 7.791, 3.556], [5.523, 9.414, 8.902], [6.453, 3.052, 5.333], [2.507, 10.286, 4.317], [2.664, 5.33, 3.075], [9.63, 8.139, 1.643], [0.974, 10.015, 1.966], [1.15, 8.335, 10.061], [5.619, 6.532, 9.352], [9.44, 5.907, 3.523], [2.402, 7.469, 5.97], [4.308, 9.823, 6.468], [4.328, 1.427, 4.632]], "O": [[1.637, 5.979, 8.471], [5.394, 0.191, 1.017], [8.413, 2.65, 7.294], [1.271, 0.079, 8.107], [0.367, 2.033, 1.006], [8.187, 1.524, 9.817], [6.421, 1.958, 2.796], [4.396, 7.169, 3.524], [4.404, 4.96, 5.186], [9.753, 3.962, 10.311], [1.856, 4.188, 0.414], [8.308, 10.159, 8.154], [8.324, 1.134, 5.131], [3.078, 8.125, 8.408], [7.629, 4.193, 1.669], [8.175, 6.083, 0.151], [4.839, 3.632, 3.067], [10.407, 10.136, 4.416], [0.644, 6.118, 1.477], [5.065, 7.433, 6.937], [8.399, 9.171, 5.657], [6.627, 5.342, 4.107]], "Si": [[10.371, 6.972, 2.615], [5.374, 8.202, 2.755], [8.113, 2.622, 5.684], [0.616, 3.156, 10.424], [2.046, 4.195, 4.293], [4.927, 0.224, 7.845], [4.19, 10.262, 4.782], [1.149, 9.548, 3.618], [2.125, 1.214, 8.92], [8.765, 8.899, 7.219], [5.797, 9.432, 0.078], [5.966, 7.84, 8.242], [0.215, 9.086, 0.758], [1.567, 0.932, 1.335], [3.639, 8.228, 6.848], [8.461, 10.447, 9.776], [2.236, 7.24, 9.481], [4.729, 2.507, 8.986], [7.481, 2.357, 8.595], [5.851, 4.977, 8.59], [8.039, 6.205, 7.051], [2.06, 6.774, 4.461], [4.734, 6.639, 0.313], [2.734, 1.465, 3.931], [0.478, 9.403, 8.828], [5.963, 4.684, 5.526], [8.802, 10.275, 4.488], [8.264, 4.492, 0.003], [8.119, 8.856, 1.889], [2.112, 5.504, 1.388], [9.949, 5.179, 5.022], [5.487, 2.461, 4.064]]}}, "run_times": ["melt and quench on the learned potential PET-MAD-S 1.6 (with VASP's single points, to correct its pressure), 6 runs (98 to 103 atoms): 6,540 to 7,342 s each on 4 vCPUs (AMD EPYC).", "r²SCAN+rVV10 relaxation in VASP, 6 runs (98 to 103 atoms): 207 to 857 s each on 16 vCPUs (AMD EPYC, Intel Xeon).", "r²SCAN response to a field in VASP, 4 runs (98 to 103 atoms): 378 to 919 s each on 16 vCPUs (AMD EPYC, Intel Xeon).", "r²SCAN+rVV10 force constants in VASP, 4 runs (98 to 103 atoms): 370 to 567 s each on 16 vCPUs (AMD EPYC, Intel Xeon).", "r²SCAN+rVV10 elastic constants in VASP, 6 runs (98 to 103 atoms): 628 to 1,194 s each on 16 vCPUs (AMD EPYC, Intel Xeon).", "HSE06 levels in VASP, 4 runs (98 to 103 atoms): 81 to 144 s each on 16 vCPUs (AMD EPYC, Intel Xeon).", "r²SCAN optical spectrum in VASP, 4 runs (98 to 103 atoms): 361 to 680 s each on 16 vCPUs (AMD EPYC, Intel Xeon)."]}